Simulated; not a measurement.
{"material": "amorphous SiO₂/largely crystalline HfO₂ with an oxide layer of 75% Sc and 25% Al", "family": "dipole layers between amorphous silica and largely crystalline hafnia", "design": {"dopant": "Sc", "codopant": "Al", "share": 25}, "added_cations_1e14_per_cm2": {"Al": 1.81, "Sc": 5.44}, "method": "Learned potentials made this structure. NEP89 quenched the two films, and PET-MAD relaxed them, and then, with every mass set to 25 u, melted the middle of the stack at 5000 K, held it at 3200 K for 4.5 ps, cooled it to 1400 K in 9 ps and then to 100 K, and relaxed it. r²SCAN at 500 eV (PAW, Γ point, dipole correction) then relaxed it for up to 12 steps, towards 0.12 eV/Å. Atoms tagged 0 stayed where the potentials put them, and those tagged 2 moved as one body. The undoped stacks' and crystalline oxides' values were calculated beforehand in the DFT code, with the same PAW files. A threshold shift is the vacuum step of a blank, which is the same stack with a layer of HfO₂, less this stack's.", "check_against_measurements": "This method missed its check: for six elements, differences between mean shifts were 0.32 V off, where 0.25 was allowed and predicting no change gives 0.44. That supports a large change's direction, and not its size. The other quantities are unchecked. Measured with Al alone, in other stacks: +40 mV for each 10¹⁴/cm² (Suarez-Segovia et al., IEEE Electron Device Letters), and +0.12 V for 0.56 nm of its oxide (Zheng et al., IEEE Transactions on Electron Devices, 2022). Measured with Sc alone, in other stacks: −0.05 V for a whole film of its oxide, with fixed charge taken out (Adachi et al., ECS Transactions 11(4), 157, 2007).", "limits": "There is no silicon channel, gate metal or fixed charge, and the layer was put at the interface by hand. The potentials have no explicit long-range electrostatics. PET-MAD's energies favour large dipoles more than r²SCAN's do, so it probably exaggerates differences between layers. The slab's free faces can set its gap. The melt's height is fixed by an assumed volume for each oxide, which the added thickness mostly repeats.", "note": "This is one small glass. Its step scatters from glass to glass by 0.6 to 1.2 V, depending on the layer, so only the mean of many is a prediction. A state's shares are as the DFT code divides it among the atoms, and another division would give other shares.", "zero_of_the_shifts": "The blank only adds HfO₂ to HfO₂, which should shift nothing, yet its vacuum step lies 0.26 ± 0.05 V from that of the stack with no layer, for an unknown cause. So the zero of these shifts is unsure by about that much, and those from the blank were mostly more negative than the measured ones. This layer's mean shift is negative from the blank and positive from the stack with no layer, so the calculation doesn't show which way it moves a threshold.", "threshold_shift_of_all_cells_V": {"mean": -0.063, "standard_error": 0.067, "cells": 127, "mean_from_the_stack_with_no_layer": 0.198}, "r2SCAN": {"vacuum_step_hafnia_less_silica_eV": -1.343, "slab_gap_eV": 4.068, "highest_filled_state_shares": {"O": 0.95, "Si": 0.02, "Hf": 0.0, "Sc": 0.03, "Al": 0.0}, "lowest_empty_state_shares": {"O": 0.39, "Si": 0.0, "Hf": 0.6, "Sc": 0.01, "Al": 0.0}, "threshold_shift_V": 0.077, "largest_force_left_eV_per_angstrom": 0.114, "dopants": {"Al": {"effective_coordination_number": 3.99, "oxygen_bond_angstrom": 1.749, "share_of_its_oxygens_on_Si": 0.71, "share_of_its_oxygens_on_Hf": 0.29}, "Sc": {"effective_coordination_number": 4.6, "oxygen_bond_angstrom": 2.051, "share_of_its_oxygens_on_Si": 0.5, "share_of_its_oxygens_on_Hf": 0.45}}, "Si_O_Si_bridges": 40, "oxygens_on_one_Si": 16, "O_O_bonds": 0}, "structure_from_the_learned_potentials": {"cell_angstrom": [10.5, 10.5, 29.0], "elements": "O O Si O O O O O O Si Si O Si Si Si O O O Si O O O Si O O O Si Si O O Si O O O Si O Si O O Si O O O O O Si O Si O Si Si O O Si Si Si O O O O O Si O O O O Si Si O O O O Hf O O Hf Hf O O Hf O O O Hf O O O O O O O O O Hf O O O Hf Hf O O Hf O Hf O O Hf O Hf O Hf O O O Hf O Hf Hf O O O O O Hf Hf O Hf Hf Hf Hf O O O O O O Hf O O O O Hf O O Sc O Sc O Al O O Sc O Sc O O Al O O O O Sc Sc O", "tags": "01111011100000101111101111100001011011100010001001100011011011101101010121122121111122211211222211222111122221212111122222112112111111221122222211111111111111111111", "positions_angstrom": [[4.499, 5.243, 8.322], [1.814, 2.347, 10.037], [3.822, 4.005, 12.314], [7.228, 6.643, 14.069], [1.916, 8.174, 12.006], [5.368, 9.921, 8.152], [4.32, 4.467, 10.818], [9.436, 0.377, 10.02], [8.345, 6.182, 11.553], [0.792, 3.009, 8.973], [7.914, 2.068, 6.699], [8.447, 5.785, 8.832], [2.76, 0.124, 5.958], [0.438, 2.083, 6.188], [7.835, 6.627, 10.086], [2.792, 8.955, 5.545], [9.879, 2.934, 15.686], [8.402, 8.16, 9.818], [8.351, 5.882, 13.185], [6.218, 6.382, 10.021], [10.057, 9.059, 11.651], [0.823, 3.657, 5.804], [3.452, 8.358, 11.295], [5.862, 1.128, 10.139], [8.39, 9.905, 13.873], [7.95, 2.077, 11.348], [1.637, 1.843, 11.599], [3.788, 9.513, 8.346], [1.086, 4.467, 8.254], [6.609, 2.054, 5.693], [2.963, 7.455, 6.376], [4.3, 8.712, 12.665], [4.731, 3.863, 6.068], [3.24, 9.72, 15.041], [4.709, 5.76, 9.901], [4.02, 1.155, 5.54], [0.868, 3.199, 15.025], [0.467, 9.431, 14.027], [5.762, 9.485, 14.866], [8.201, 5.135, 7.375], [9.337, 1.757, 5.945], [6.716, 5.608, 6.806], [0.039, 2.016, 11.911], [8.079, 3.522, 7.403], [2.84, 0.066, 7.577], [6.01, 0.874, 8.568], [6.099, 1.031, 12.86], [5.057, 2.26, 6.226], [9.622, 5.495, 6.605], [9.419, 1.873, 10.734], [6.794, 0.924, 11.44], [3.342, 8.028, 7.853], [1.396, 0.926, 5.498], [5.08, 5.308, 6.793], [0.913, 9.434, 12.446], [4.414, 8.753, 14.355], [7.493, 1.018, 7.889], [1.778, 0.245, 11.971], [3.147, 5.259, 13.134], [1.676, 6.366, 6.392], [3.768, 6.932, 10.568], [9.547, 9.512, 14.877], [9.82, 3.033, 9.673], [4.261, 6.503, 5.995], [3.533, 9.419, 10.018], [9.503, 0.08, 16.15], [0.707, 5.04, 6.742], [8.844, 9.477, 10.673], [0.707, 1.94, 7.77], [0.737, 4.102, 13.718], [5.08, 1.998, 7.839], [8.086, 4.309, 13.442], [9.106, 4.716, 21.963], [5.532, 10.239, 19.863], [9.259, 8.182, 15.798], [3.855, 2.13, 23.068], [7.355, 2.13, 23.07], [5.713, 2.237, 19.118], [5.604, 6.079, 23.444], [5.589, 8.96, 18.248], [2.128, 10.244, 19.852], [3.832, 7.808, 17.901], [8.962, 7.563, 19.337], [2.195, 8.959, 18.283], [0.351, 8.853, 21.687], [9.108, 3.274, 23.492], [3.854, 8.852, 21.684], [5.408, 4.957, 19.762], [1.712, 6.525, 15.008], [3.859, 6.13, 21.485], [5.043, 3.572, 13.212], [4.438, 7.247, 14.992], [7.349, 8.851, 21.685], [9.099, 9.965, 21.97], [7.353, 6.132, 21.485], [9.1, 0.83, 23.443], [2.139, 5.016, 19.802], [0.284, 6.564, 19.4], [5.602, 9.969, 21.973], [7.359, 3.602, 21.677], [2.104, 3.272, 23.486], [0.396, 1.258, 19.392], [9.145, 2.317, 19.776], [2.76, 0.791, 16.145], [9.163, 5.07, 19.746], [0.355, 6.133, 21.483], [5.607, 4.718, 21.962], [5.603, 0.834, 23.449], [0.352, 7.376, 23.073], [9.349, 10.301, 19.463], [3.853, 7.376, 23.073], [1.621, 1.755, 14.887], [9.099, 8.52, 23.497], [5.613, 7.535, 19.713], [9.201, 4.01, 17.921], [2.074, 7.545, 19.754], [5.436, 3.863, 17.869], [0.353, 2.129, 23.067], [2.102, 6.077, 23.439], [3.857, 3.601, 21.675], [2.103, 0.83, 23.44], [0.351, 0.882, 21.484], [6.99, 7.539, 17.548], [7.567, 1.176, 19.284], [7.349, 7.376, 23.074], [0.358, 2.75, 18.02], [2.077, 3.808, 18.106], [2.102, 9.964, 21.968], [7.298, 6.372, 19.38], [3.818, 6.373, 19.411], [3.794, 5.088, 17.722], [7.202, 4.818, 18.086], [3.672, 2.378, 17.423], [2.262, 2.309, 19.592], [3.861, 0.882, 21.486], [2.103, 8.519, 23.496], [3.938, 1.166, 19.336], [8.019, 2.318, 17.533], [7.35, 0.882, 21.487], [0.355, 3.602, 21.673], [5.6, 8.523, 23.502], [2.107, 4.716, 21.962], [9.103, 6.079, 23.441], [5.606, 3.276, 23.488], [7.045, 6.189, 15.929], [8.857, 5.404, 16.378], [8.93, 8.976, 17.789], [1.937, 4.012, 16.02], [6.845, 0.125, 14.175], [7.272, 1.592, 15.093], [2.764, 2.747, 12.299], [1.175, 5.922, 13.2], [5.776, 4.447, 15.88], [3.458, 5.572, 15.199], [7.44, 9.936, 11.329], [7.243, 10.159, 17.909], [8.729, 1.655, 16.047], [3.974, 10.3, 17.786], [0.477, 5.329, 17.811], [0.48, 7.994, 17.759], [1.399, 0.229, 17.452], [6.628, 3.315, 14.19], [10.441, 6.556, 15.961], [9.815, 6.414, 13.727]]}, "structure_after_r2SCAN": {"cell_angstrom": [10.5, 10.5, 29.0], "elements": "O O Si O O O O O O Si Si O Si Si Si O O O Si O O O Si O O O Si Si O O Si O O O Si O Si O O Si O O O O O Si O Si O Si Si O O Si Si Si O O O O O Si O O O O Si Si O O O O Hf O O Hf Hf O O Hf O O O Hf O O O O O O O O O Hf O O O Hf Hf O O Hf O Hf O O Hf O Hf O Hf O O O Hf O Hf Hf O O O O O Hf Hf O Hf Hf Hf Hf O O O O O O Hf O O O O Hf O O Sc O Sc O Al O O Sc O Sc O O Al O O O O Sc Sc O", "tags": "01111011100000101111101111100001011011100010001001100011011011101101010121122121111122211211222211222111122221212111122222112112111111221122222211111111111111111111", "positions_angstrom": [[4.499, 5.243, 8.322], [1.88, 2.39, 9.969], [4.04, 3.96, 12.177], [7.558, 6.994, 13.814], [2.065, 8.161, 11.873], [5.368, 9.921, 8.152], [4.666, 4.432, 10.742], [9.487, 0.486, 9.932], [8.52, 6.462, 11.367], [0.792, 3.009, 8.973], [7.914, 2.068, 6.699], [8.447, 5.785, 8.832], [2.76, 0.124, 5.958], [0.438, 2.083, 6.188], [7.892, 6.8, 9.94], [2.792, 8.955, 5.545], [10.168, 3.114, 15.301], [8.466, 8.295, 9.54], [8.63, 6.148, 12.963], [6.278, 6.553, 9.923], [10.222, 9.065, 11.367], [0.823, 3.657, 5.804], [3.611, 8.341, 11.228], [5.923, 1.178, 10.13], [8.553, 10.029, 13.636], [8.034, 2.046, 11.458], [1.785, 1.841, 11.507], [3.788, 9.513, 8.346], [1.086, 4.467, 8.254], [6.609, 2.054, 5.693], [2.963, 7.455, 6.376], [4.498, 8.726, 12.551], [4.731, 3.863, 6.068], [3.425, 9.739, 14.838], [4.841, 5.781, 9.851], [4.02, 1.155, 5.54], [1.144, 3.323, 14.604], [0.656, 9.53, 13.749], [5.953, 9.565, 14.876], [8.201, 5.135, 7.375], [9.337, 1.757, 5.945], [6.716, 5.608, 6.806], [0.182, 1.947, 11.899], [8.079, 3.522, 7.403], [2.84, 0.066, 7.577], [6.01, 0.874, 8.568], [6.099, 0.914, 12.784], [5.057, 2.26, 6.226], [9.622, 5.495, 6.605], [9.497, 1.902, 10.777], [6.862, 0.882, 11.4], [3.342, 8.028, 7.853], [1.396, 0.926, 5.498], [5.08, 5.308, 6.793], [1.061, 9.449, 12.184], [4.646, 8.787, 14.231], [7.493, 1.018, 7.889], [1.959, 0.229, 11.727], [3.388, 5.286, 12.859], [1.676, 6.366, 6.392], [3.845, 6.89, 10.525], [9.765, 9.671, 14.588], [9.862, 3.094, 9.744], [4.261, 6.503, 5.995], [3.619, 9.414, 9.992], [9.833, 0.277, 15.807], [0.707, 5.04, 6.742], [8.945, 9.536, 10.486], [0.707, 1.94, 7.77], [0.98, 4.201, 13.285], [5.08, 1.998, 7.839], [8.287, 4.588, 13.212], [9.514, 4.927, 21.502], [5.908, 10.429, 19.399], [9.524, 8.355, 15.505], [4.263, 2.34, 22.608], [7.763, 2.341, 22.61], [6.093, 2.428, 18.724], [6.012, 6.289, 22.983], [5.966, 9.177, 17.755], [2.546, 10.434, 19.401], [4.217, 8.012, 17.448], [9.371, 7.753, 18.939], [2.585, 9.157, 17.813], [0.759, 9.063, 21.226], [9.516, 3.485, 23.032], [4.262, 9.063, 21.224], [5.779, 5.161, 19.315], [2.058, 6.628, 14.655], [4.267, 6.341, 21.024], [5.153, 3.543, 13.22], [4.778, 7.269, 14.782], [7.757, 9.062, 21.225], [9.507, 10.175, 21.51], [7.761, 6.343, 21.024], [9.508, 1.041, 22.982], [2.53, 5.228, 19.352], [0.699, 6.756, 18.954], [6.01, 10.179, 21.513], [7.767, 3.812, 21.216], [2.512, 3.482, 23.026], [0.784, 1.457, 18.949], [9.535, 2.497, 19.36], [3.087, 0.996, 15.735], [9.585, 5.271, 19.302], [0.763, 6.343, 21.023], [6.015, 4.929, 21.501], [6.012, 1.044, 22.989], [0.76, 7.586, 22.613], [9.722, 10.493, 19.072], [4.261, 7.587, 22.612], [1.853, 1.849, 14.473], [9.507, 8.731, 23.037], [5.99, 7.747, 19.252], [9.577, 4.227, 17.485], [2.479, 7.758, 19.295], [5.826, 4.034, 17.485], [0.761, 2.34, 22.606], [2.511, 6.287, 22.979], [4.265, 3.811, 21.214], [2.511, 1.04, 22.98], [0.759, 1.092, 21.023], [7.395, 7.747, 17.16], [7.953, 1.377, 18.866], [7.758, 7.587, 22.614], [0.725, 2.962, 17.601], [2.45, 3.985, 17.683], [2.511, 10.174, 21.508], [7.685, 6.599, 18.946], [4.211, 6.587, 18.946], [4.162, 5.267, 17.254], [7.58, 5.037, 17.686], [4.042, 2.57, 17.007], [2.642, 2.51, 19.163], [4.269, 1.092, 21.025], [2.511, 8.73, 23.035], [4.317, 1.35, 18.897], [8.357, 2.55, 17.151], [7.758, 1.093, 21.026], [0.763, 3.812, 21.212], [6.008, 8.734, 23.042], [2.515, 4.926, 21.501], [9.511, 6.289, 22.981], [6.014, 3.487, 23.027], [7.384, 6.355, 15.608], [9.238, 5.619, 15.997], [9.291, 9.157, 17.439], [2.27, 4.087, 15.577], [7.017, 0.188, 14.085], [7.547, 1.722, 14.811], [3.008, 2.695, 12.115], [1.474, 6.047, 12.86], [6.209, 4.559, 15.532], [3.768, 5.593, 14.89], [7.542, 9.925, 11.195], [7.629, 10.372, 17.476], [9.046, 1.832, 15.696], [4.342, 10.516, 17.334], [0.895, 5.532, 17.358], [0.861, 8.201, 17.327], [1.758, 0.474, 17.067], [6.925, 3.433, 13.902], [10.807, 6.787, 15.597], [10.138, 6.598, 13.437]]}, "run_times": ["melt and quench of 2 cells with the learned potential PET-MAD, 64 runs (164 atoms): 2,057 to 5,938 s each on 4 vCPUs (AMD EPYC, Intel Xeon).", "r²SCAN relaxation, 128 runs (164 atoms): 103 to 852 s each on 16 vCPUs (AMD EPYC, Intel Xeon).", "HSE06 single point, 4 runs (164 atoms): 403 to 654 s each on 16 vCPUs (AMD EPYC)."]}